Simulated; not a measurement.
{"formula": "Y2MnAgC", "space_group": "P4/mmm", "property": "orbital make-up of the electronic states", "method": {"name": "r²SCAN, with Löwdin's projections of the states", "program": "our DFT code", "known_error": "In our tests on 61 crystals, our DFT code and VASP agreed within 0.05 eV on a centre and 1 point on a share nine times in ten, but another choice of orbitals often changes a share by 10 to 60% of itself, and typically moves a centre by 0.1 eV, or by 0.3 for an early metal's d and 0.7 for a metal's p."}, "notes": ["Our DFT code projects the states on free atoms' orbitals, made orthogonal by Löwdin's method, and our own script averages over energy, so counts and shares are approximate.", "A shell's centre is the mean energy of the middle 80% of its filled states, over all its element's atoms, and its marks are the means around their 10% and 90% points. Its count includes its share of the bonds, so a formally empty shell has one too.", "Energies are from the Fermi level, and states are counted down to −12 eV, or −17 for Y 4d and C 2p. A shell may have gaps between its marks, so its centre is a mean and needn't be a level. Weight in a distant band can pull a mark far out, and the centre too.", "Densities of states are of both spins, and are converged to about 5%, except beside narrow peaks and in dips. Those at the Fermi level are averaged over about 0.1 eV, so beside a steep edge they take in its tail.", "The rest of the states lies in shells that aren't named, such as most elements' outer s, or in no orbital, as between the atoms. Most metals' empty p shells aren't projected on, so their neighbours' counts and shares take in part of that weight.", "The d shell of Y is wide enough to take in part of the neighbours' states, so its weight in the filled states and at the Fermi level can be too high.", "The remaining notes are on the crystal's structure and ground state.", "r²SCAN can give a metal moments that are too large, or that the real one lacks, and can choose the wrong order."], "structure": {"cell": {"a": 4.971, "c": 3.927}, "sites": [["Y", "2e", 0, 0.5, 0.5], ["Mn", "1a", 0, 0, 0], ["Ag", "1c", 0.5, 0.5, 0], ["C", "1b", 0, 0, 0.5]], "relaxed_in": "r²SCAN", "starting_structure": "a calculated one from the Alexandria database"}, "values": {"filled_shells": {"Y 4d": {"electrons_per_atom": 2.1, "centre_eV": -2.14, "lower_mark_eV": null, "upper_mark_eV": -0.3}, "Mn 3d": {"electrons_per_atom": 5.5, "centre_eV": -2.84, "lower_mark_eV": -4.3, "upper_mark_eV": -1.1}, "Ag 4d": {"electrons_per_atom": 9.7, "centre_eV": -5.05, "lower_mark_eV": -5.3, "upper_mark_eV": -4.7}, "C 2p": {"electrons_per_atom": 3.5, "centre_eV": -2.76, "lower_mark_eV": -4.6, "upper_mark_eV": -1.1}}, "states_at_the_fermi_level_per_eV_per_atom": 0.38, "mean_states_per_eV_per_atom_in_ranges_from_the_fermi_level": {"−1.5 to 0 eV": 0.55, "−0.3 to 0 eV": 0.43, "0 to 0.3 eV": 0.48, "0 to 1.5 eV": 0.59}, "shares_at_the_fermi_level_percent": {"Y 4d": 52, "Mn 3d": 10, "C 2p": 3, "Ag 4d": 2, "the rest": 33}, "states_at_the_fermi_level_per_eV_per_atom_of_its_element": {"Y 4d": 0.49, "Mn 3d": 0.19, "Ag 4d": 0.037, "C 2p": 0.053}}, "ground_state": {"method": "r²SCAN", "program": "our DFT code", "energy_above_hull_meV_per_atom": 0, "magnetic_order": "antiferromagnetic"}, "notes_on_the_results": {"notes": ["Part of Y 4d lies far down, among the s bands, which pull its lower mark down to −6.3 eV, so that isn't given as a value.", "Within 1.5 eV of the Fermi level the density of states, per eV and atom and averaged over about 0.1 eV, is highest (0.93) at +1.30 eV. Within 1.5 eV of the Fermi level it is lowest (0.36) at −0.05 eV."]}, "run_times": {"this_property": ["Our DFT code, r²SCAN single point with density of states (10 atoms, 245 k-points, 1,521-point k-mesh for the density of states, spin-polarised): 20 s on 16 vCPUs (Intel Xeon)."]}}